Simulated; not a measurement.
{"reaction": "ZrF4(thf) → ZrF4 + THF", "what": "Loss of thf from tetrafluoro(tetrahydrofuran)zirconium as a neutral molecule, in the gas", "ligands": {"thf": "tetrahydrofuran"}, "about": "Each species is calculated as one uncharged molecule in vacuum, in its lowest form found, whatever its form in a real solid, liquid or vapour. Molecules are chosen to fill series, and some have never been made.", "series": ["Loss of thf from MF4(thf) as a neutral molecule, in the gas", "Loss of L from ZrF4L as a neutral molecule, in the gas", "Loss of thf from Zr(thf)Z4 as a neutral molecule, in the gas"], "method": {"program": "The DFT code, in Gaussian basis sets, with all electrons and scalar relativity (X2C).", "structures": "Shapes, conformers and spins were searched with the learned potential OrbMol-v2. The lowest few of each spin were then relaxed in PBE0-D3(BJ), which also gave the harmonic vibrations. That used x2c-TZVPPall on C and H, and the energies' basis on other atoms.", "energies": "Single points on those structures, each with a search for lower electronic states, in x2c-TZVPPall (quadruple zeta from K on) with added diffuse functions, and with no counterpoise correction. Open shells are unrestricted, and so is a singlet where that lowers it. Each species has the spin that is lowest in ωB97M-V, which is the main method. ωB97M(2) is a double hybrid.", "CCSD(T)": "On restricted Hartree–Fock orbitals, in x2c-TZVPPall, plus MP2's change on going to x2c-QZVPPall with added diffuse functions. Hf to Hg instead have cc-pwCVTZ-PP and cc-pwCVQZ-PP, with core potentials. The valence is correlated, with any shells just under it, and the rest is frozen. It isn't extrapolated to a complete basis.", "thermal_terms": "An ideal gas at 1 bar, of rigid rotors with PBE0-D3(BJ)'s unscaled harmonic vibrations. The entropy of modes under about 100 cm⁻¹ is damped by Grimme's formula. Only one conformer counts, so entropies and free energies of floppy molecules are rough. All the methods share these terms, and the spin–orbit shift.", "charges_and_bond_orders": "Intrinsic charges and spin populations come from the DFT code's own form of intrinsic atomic orbitals, and bond orders are Wiberg–Mayer indices in similar orbitals.", "spin_orbit_coupling": "Its shift is that of self-consistent two-component PBE0, in a triple-zeta basis with spin–orbit core potentials on heavy atoms. A light degenerate radical has its first-order lowering instead, and a free F, Cl or Br atom has its hydride's shift plus that lowering (an atom's from the DFT code's built-in PBE atom)."}, "check_against_measurements": "This reaction counts as unchecked, as the check had too few cases like it. On 25 measured binding enthalpies of neutral ligands (mostly CO on transition metals, and amines and ethers on group 13), ωB97M-V is off by a mean of 13 kJ/mol (12%), and misses the marks that were set beforehand.", "check_of_the_search": "Of 139 random reactions that were searched again, with 2.5 times the effort and other random starts, 0 of 263 species and 2 of 32 saddles came out over 4 kJ/mol lower. The largest fall in a barrier was 41 kJ/mol (13%). The reaction enthalpies moved by a mean of 0.1 kJ/mol (0.04%). That leaves out 1 whose repeat hadn't ended.", "products_less_reactants": {"enthalpy_at_298_K_kJ_per_mol": {"ωB97M-V": 94.3, "PBE0-D3(BJ)": 85.1, "r²SCAN-D4": 90.4, "ωB97M(2)": 94.9, "CCSD(T)": 98.9}, "agreement": "The 5 values agree on its sign. They span 14 kJ/mol, or 15% of ωB97M-V's.", "its_parts_kJ_per_mol": {"ωB97M-V electronic energy": 101.2, "spin–orbit shift": 0.0, "PBE0-D3(BJ) zero-point energy": -5.6, "heating to 298 K": -1.3}, "PBE0-D3(BJ)_entropy_at_298_K_J_per_mol_K": 141, "ωB97M-V_Gibbs_energy_at_1_bar_kJ_per_mol": {"298 K": 52, "500 K": 21, "700 K": -9}, "D3(BJ)_dispersion's_part_of_PBE0's_value_kJ_per_mol": 13.2}, "the_broken_bond_in_PBE0-D3(BJ)": {"ligand": "thf", "distances_Å": {"Zr–O": 2.325}, "bond_order": 0.26, "relaxed_force_constant_N_per_m": 84, "ligand's_intrinsic_charge_e": 0.16, "ligand's_Bader_charge_e": 0.07, "electronic_energy_to_part_the_unrelaxed_fragments_kJ_per_mol": 119, "their_relaxation_afterwards_kJ_per_mol": {"the rest": -24, "the ligand": -3}}, "ceilings_on_the_rate": {"method": "A rough ceiling, as no path was searched: the equilibrium constant, times the rate at which the two products would rejoin if every collision of hard spheres 5 Å across did so, and at most kT/h. A barrier to rejoining, a change of spin or the need to line up makes the real rate lower, perhaps by powers of ten. It's the forward rate alone, in the high-pressure limit, so a small molecule at a reactor's pressure can be far slower, and a surface far faster. The rates aren't checked against measurements, and an error of 10 kJ/mol changes one 8-fold at 300 °C. The methods share their entropies, whose error can be tenfold too, and isn't in the spread.", "200 °C": {"log10_of_the_rate_per_s": {"ωB97M-V": 6.9, "PBE0-D3(BJ)": 7.9, "r²SCAN-D4": 7.3, "ωB97M(2)": 6.8, "CCSD(T)": 6.4}, "spread_across_methods_in_powers_of_ten": 1.5, "in_ωB97M-V": {"set_by": "the products' parting", "ΔH_kJ_per_mol": 91, "log10_of_the_prefactor_of_exp(−ΔH/RT)_per_s": 17.0}}, "300 °C": {"log10_of_the_rate_per_s": {"ωB97M-V": 8.7, "PBE0-D3(BJ)": 9.6, "r²SCAN-D4": 9.1, "ωB97M(2)": 8.7, "CCSD(T)": 8.3}, "spread_across_methods_in_powers_of_ten": 1.3, "in_ωB97M-V": {"set_by": "the products' parting", "ΔH_kJ_per_mol": 90, "log10_of_the_prefactor_of_exp(−ΔH/RT)_per_s": 16.9}}, "400 °C": {"log10_of_the_rate_per_s": {"ωB97M-V": 10.0, "PBE0-D3(BJ)": 10.7, "r²SCAN-D4": 10.3, "ωB97M(2)": 10.0, "CCSD(T)": 9.7}, "spread_across_methods_in_powers_of_ten": 1.1, "in_ωB97M-V": {"set_by": "the products' parting", "ΔH_kJ_per_mol": 88, "log10_of_the_prefactor_of_exp(−ΔH/RT)_per_s": 16.9}}}, "species": [{"species": "ZrF4(thf)", "name": "tetrafluoro(tetrahydrofuran)zirconium", "formula": "C4H8F4OZr", "spin": "singlet", "starts_relaxed": {"by the learned potential": 40, "by DFT, until clearly higher": 2}, "in_PBE0-D3(BJ)": {"bonds_to_the_centre": [{"ligand": "F", "count": 3, "distances_Å": {"Zr–F": 1.915}, "bond_order": 0.78, "relaxed_force_constant_N_per_m": 355, "ligand's_intrinsic_charge_e": -0.53}, {"ligand": "F", "count": 1, "distances_Å": {"Zr–F": 1.905}, "bond_order": 0.82, "relaxed_force_constant_N_per_m": 382, "ligand's_intrinsic_charge_e": -0.5}, {"ligand": "thf", "count": 1, "distances_Å": {"Zr–O": 2.325}, "bond_order": 0.26, "relaxed_force_constant_N_per_m": 84, "ligand's_intrinsic_charge_e": 0.16}], "angles_degrees": {"F–Zr–F": [99, 100, 115, 116, 121], "F–Zr–O": [79, 80, 82, 177]}, "centre's_charge_e": {"intrinsic": 1.93, "Bader": 2.8}, "dipole_moment_D": 6.49, "highest_filled_level_eV": -8.79, "orbital_gap_eV": 8.28, "zero_point_energy_kJ_per_mol": 334.2, "entropy_at_298_K_J_per_mol_K": 478, "strongest_harmonic_infrared_bands_[cm⁻¹,km/mol]": [[207, 83], [620, 86], [647, 580], [916, 82], [1081, 89]], "atoms_Å": "Zr 0.000 0.000 0.000; F 1.016 -1.104 -1.190; F -0.536 1.766 -0.519; F -1.688 -0.874 -0.126; F 0.377 -0.255 1.858; C 4.287 1.349 0.751; C 3.715 2.704 0.349; C 2.230 2.464 0.482; O 2.048 1.100 0.053; C 3.297 0.376 0.139; H 4.295 1.251 1.839; H 5.299 1.182 0.387; H 4.059 3.520 0.983; H 3.970 2.940 -0.686; H 1.898 2.550 1.522; H 1.602 3.089 -0.148; H 3.139 -0.517 0.744; H 3.568 0.075 -0.873"}}, {"species": "ZrF4", "name": "zirconium tetrafluoride", "formula": "F4Zr", "spin": "singlet", "starts_relaxed": {"by the learned potential": 16, "by DFT, until clearly higher": 3}, "in_PBE0-D3(BJ)": {"bonds_to_the_centre": [{"ligand": "F", "count": 4, "distances_Å": {"Zr–F": 1.891}, "bond_order": 0.84, "relaxed_force_constant_N_per_m": 410, "ligand's_intrinsic_charge_e": -0.49}], "angles_degrees": {"F–Zr–F": [109, 110]}, "centre's_charge_e": {"intrinsic": 1.98, "Bader": 2.78}, "dipole_moment_D": 0.0, "highest_filled_level_eV": -12.21, "orbital_gap_eV": 11.0, "zero_point_energy_kJ_per_mol": 21.3, "entropy_at_298_K_J_per_mol_K": 322, "strongest_harmonic_infrared_bands_[cm⁻¹,km/mol]": [[173, 78], [680, 639]], "atoms_Å": "Zr 0.000 0.000 0.000; F -0.240 1.356 -1.296; F 0.973 0.693 1.466; F 0.957 -1.440 -0.766; F -1.689 -0.608 0.596"}}, {"species": "THF", "name": "tetrahydrofuran", "formula": "C4H8O", "smiles": "C1CCOC1", "spin": "singlet"}], "run_times": ["search over shapes, conformers and spins, with the learned potential OrbMol-v2, 3 runs (5 to 18 atoms): 16 to 161 s each on 4 vCPUs (AMD EPYC).", "PBE0-D3(BJ) relaxations and vibrations, in the DFT code (18 atoms): 289 s on 8 vCPUs (AMD EPYC).", "single points in four functionals, with PBE0's charges and bond orders, in the DFT code (18 atoms): 160 s on 8 vCPUs (AMD EPYC).", "PBE0-D3(BJ) relaxations and vibrations, in the DFT code, 2 runs (5 to 13 atoms): 22 to 250 s each on 4 vCPUs (AMD EPYC).", "single points in four functionals, with PBE0's charges and bond orders, in the DFT code, 2 runs (5 to 13 atoms): 46 to 74 s each on 4 vCPUs (AMD EPYC).", "PBE0 single points without and with spin–orbit coupling, in the DFT code (18 atoms): 17 s on 8 vCPUs (AMD EPYC).", "CCSD(T) in a triple-zeta basis, and MP2 in a quadruple-zeta one, in the DFT code (18 atoms): 521 s on 32 vCPUs (AMD EPYC).", "PBE0 single points without and with spin–orbit coupling, in the DFT code, 2 runs (5 to 13 atoms): 5 to 10 s each on 4 vCPUs (AMD EPYC).", "CCSD(T) in a triple-zeta basis, and MP2 in a quadruple-zeta one, in the DFT code (5 atoms): 29 s on 8 vCPUs (AMD EPYC).", "CCSD(T) in a triple-zeta basis, and MP2 in a quadruple-zeta one, in the DFT code (13 atoms): 18 s on 16 vCPUs (AMD EPYC).", "PBE0-D3(BJ) single points of the two unrelaxed fragments, in the DFT code (5 atoms): 10 s on 4 vCPUs (AMD EPYC)."]}